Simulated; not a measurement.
{"formula": "CoAs", "space_group": "Pnma", "property": "phonon-limited electrical resistivity", "method": {"name": "An attempt at harmonic phonons and their coupling to the electrons by linear response in r²SCAN, without spin–orbit coupling, and then at the Boltzmann equation, whose result our own script scales to the converged plasma energy", "program": "dft", "known_error": "In our tests it gave 0.35 to 1.6 times the measured resistivities of 37 compounds, and typically 0.85 times."}, "notes": ["Spin fluctuations are left out, and if they are strong here they would add to the resistivity.", "The remaining notes are on the crystal's structure and ground state.", "r²SCAN puts the magnetic metals Cr, Fe and Co too low in energy beside many of their compounds, so one that has been made can seem unstable, most of all where that element is among its competing phases.", "r²SCAN can give a metal moments that are too large, or that the real one lacks, and can choose the wrong order."], "caution": "Some of these results are doubtful; see the notes after them.", "values": {"resistivity_300K_microohm_cm": null}, "structure": {"cell": {"a": 5.218, "b": 3.455, "c": 5.86}, "sites": [["Co", "4c", -0.0013, 0.25, 0.2054], ["As", "4c", 0.2034, 0.25, 0.5855]], "relaxed_in": "r²SCAN", "starting_structure": "a measured one from the Crystallography Open Database"}, "ground_state": {"method": "r²SCAN", "program": "dft", "energy_above_hull_meV_per_atom": 17, "magnetic_order": "ferromagnetic"}, "notes_on_the_results": {"notes": ["No value is given. The ground state has moments, which a run in PBEsol didn't keep, and this calculation is of the crystal without them.", "The run's numbers follow all the same. They may be far off.", "The DFT code relaxed the crystal again in r²SCAN, where its volume is 0.8% smaller and its cell's proportions change by 2%. Linear response gave its harmonic phonons and their coupling to the electrons, on a mesh that stands for a supercell 12 Å wide. The electrons' smearing of 0.4 eV, with which the phonons were calculated, can hide a weak charge-density wave. For the sums over the Fermi surface, the phonons and their coupling were interpolated onto a much denser mesh.", "By the Boltzmann equation, phonons give a perfect crystal 40.7 μΩ cm at 300 K, as the inverse of its mean conductivity. It is 57.1 along a, 32.2 along b and 39.9 along c.", "Carriers, in r²SCAN: a plasma energy of 3.15 eV, 0.60 states per eV per atom at the Fermi level, and a root mean square speed of 0.29 × 10⁶ m/s. The plasma energy is a root mean square over directions. It is 2.85 along a, 3.50 along b and 3.08 along c.", "Scattering: λ = 0.34, and λ_tr = 0.37 with each collision counted by how much it turns the current. Half of λ_tr comes from phonons under 22.4 meV. The lifetime, by Drude's formula, is 12.1 fs.", "In μΩ cm, the resistivity is 1207 λ_tr over the square of the plasma energy in eV, times 0.94 for how fully 300 K excites the phonons, and times 0.96 for the rest: the current favours the states that scatter least, and the bands change within kT of the Fermi level. With only the temperature and the phonons' excitation changed, as in Ziman's formula, it rises by 0.376% per K at 300 K, and falls to 5.05 μΩ cm at 77 K, where that formula errs high. Half of the resistivity at 77 K comes from phonons under 17.3 meV.", "The mean free path, weighted by the current, is 5.21 nm. A square wire 8 nm wide along b, the best of three directions at right angles, would have 49.6 μΩ cm, if its walls scatter every electron diffusely. Wires in other directions may differ: in our two tests on cubic metals, they gave up to 7% more in NiAl, and about twice as much in ReO₃.", "By Drude's formula, the resistivity is scaled from the plasma energy on the Fermi surface's mesh to the converged one. The mean free path isn't scaled, and its change with the mesh isn't given. With an eighth of the points on the mesh for the Fermi surface, the resistivity comes out within 1%, and the wire's differs by under 1%. The full mesh's density of states is within 3% of the converged one. The phonons' own mesh wasn't refined. At q = (0, 0, 0.5), q = (0, 0.5, 0), q = (0.5, 0, 0), q = (0.5, 0, 0.5), q = (0.5, 0.5, 0) and q = (0.5, 0.5, 0.5) in the reciprocal axes of the cell that is given, where a distortion would double the primitive cell, the phonons are merely interpolated, so an instability there could be missed."]}, "run_times": {"this_property": ["r²SCAN single point, 2 runs (8 atoms): 6 s (90 k-points) and 19 s (840 k-points) on 4 vCPUs (AMD EPYC).", "r²SCAN relaxation (8 atoms, 400 k-points, 7 steps): 7 s on 16 vCPUs (AMD EPYC).", "r²SCAN DFPT electron–phonon coupling with its ground state, Boltzmann resistivity and Eliashberg equations (8 atoms, 486 k-points, 18-point q-mesh, 9,216-point fine k- and q-mesh): 24 min on 60 vCPUs (Intel Xeon).", "Together these used 24 vCPU-hours."]}}